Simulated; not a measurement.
{"formula": "Fe4Si", "space_group": "I4/m", "property": "relaxed structure and formation energy", "method": {"name": "r²SCAN", "program": "dft", "known_error": "On magnetic metals in our tests, it missed measured formation enthalpies by 0.08 eV per atom and volumes by 2% on average. Its competing phases and elements may have used any of our builds. Put on one zero, their energies agreed within 0.13 meV per atom in nine of ten, but about one magnetic run in fifty ended in another state."}, "notes": ["A learned potential took the relaxation's first steps, and DFT finished it. No distortion of lower symmetry was looked for, except any that an order of spins or orbitals brings, so the crystal may be unstable against one.", "The hull is built from a list of measured and predicted phases of these elements, in the same method. Most of those were relaxed by a learned potential and then loosely by DFT, which in a few left the potential's cell as it was.", "In our tests the cohesive energies of 22 transition metals missed by 0.4 eV per atom on average, and a compound carries its elements' errors in proportion.", "The states at the Fermi level are averaged over about 0.1 eV.", "The formation energy is relative to ferromagnetic bcc Fe and diamond Si.", "r²SCAN puts the magnetic metals Cr, Fe and Co too low in energy beside many of their compounds, so one that has been made can seem unstable, most of all where that element is among its competing phases. In our tests, the formation energies of CoSb, Co₂P, Zr₂Co, HfCo₂, FeGe, FeSi and Cr₃Si lay about 0.1 to 0.2 eV per atom above measured ones, but those of Pt's alloys with Cr or Fe (CrPt₃, FePt, FePt₃ and Fe₃Pt) lay about as far below.", "r²SCAN can give a metal moments that are too large, or that the real one lacks, and can choose the wrong order."], "caution": "Some of these results are doubtful; see the notes after them.", "values": {"formation_energy_eV_per_atom": -0.121, "energy_above_hull_meV_per_atom": 61, "cohesive_energy_eV_per_atom": 4.79, "band_gap_eV": 0.0, "states_at_fermi_level_per_eV_per_atom": 0.47, "unenhanced_sommerfeld_coefficient_mJ_per_K2_per_mol_of_atoms": 1.1, "density_g_per_cm3": 7.19, "volume_Å3_per_atom": 11.61, "magnetic_order": "ferromagnetic", "kind_of_order_is_decided_in_this_method": true, "net_moment_μB_per_formula_unit": 10.03, "dimensions_of_bonding": 3, "is_polar": false, "nearest_neighbours_Å": {"Fe–Fe": 2.44, "Fe–Si": 2.44}, "neighbours": {"Fe": "9 Fe at 2.44 to 2.62 Å and 3 Si (1 at 2.44 and 2 at 2.59 Å) [cuboctahedron]", "Si": "12 Fe (4 at 2.44 and 8 at 2.59 Å) [cuboctahedron]"}, "shortest_distances_of_other_pairs_Å": {"Si–Si": 3.86}, "lowest_mixture_of_other_formulas": [{"formula": "Fe3Si", "space_group": "Pm-3n", "share_of_atoms": 0.571, "formation_energy_eV_per_atom": -0.217, "structure_is_from": "our own calculations"}, {"formula": "Fe13Si2", "space_group": "C2/m", "share_of_atoms": 0.429, "formation_energy_eV_per_atom": -0.133, "structure_is_by_analogy": true}], "energy_above_that_mixture_meV_per_atom": 61}, "structure": {"cell": {"a": 5.482, "c": 3.862}, "sites": [["Fe", "8h", 0.2038, 0.3953, 0], ["Si", "2a", 0, 0, 0]], "relaxed_in": "r²SCAN", "before_relaxation": {"source": "a calculated one from the Alexandria database", "space_group": "I4/m", "cell": {"a": 5.495, "c": 3.776}, "sites": [["Fe", "8h", 0.2026, 0.3967, 0], ["Si", "2a", 0, 0, 0]]}}, "notes_on_the_results": {"notes": ["In a separate calculation of its elastic constants at 0 K, a strain lowered the structure's energy, so it came out mechanically unstable. These values are for it undistorted.", "The Fe₃Si in the mixture lies 15 meV per atom below a measured form, which is in space group Fm-3m (COD 9015475).", "Another structure of this formula, one from the Materials Project in space group Fmmm, lies 71 meV per atom above the crystal."]}, "run_times": {"relaxation_and_ground_state": ["The learned potential PET-OMat, first guess at the structure, which DFT may not use (5 atoms): 7 s on 4 vCPUs (Intel Xeon).", "r²SCAN single point, 10 runs: from 4 s (5 atoms, 192 k-points, spin-polarised) to 69 s (10 atoms, 756 k-points, spin-polarised) on 4 vCPUs (Intel Xeon), summing to 2.8 min.", "r²SCAN single point, 5 runs (spin-polarised): from 7 s (10 atoms, 360 k-points, light settings) to 10 s (5 atoms, 2,048 k-points) on 16 vCPUs (AMD EPYC), summing to 41 s.", "r²SCAN relaxation, 2 runs (spin-polarised): 14 s (5 atoms, 640 k-points, 7 steps) and 47 s (10 atoms, 320 k-points, 11 steps) on 4 vCPUs (Intel Xeon 6975P-C).", "r²SCAN relaxation, 3 runs (spin-polarised): from 3 s (10 atoms, 405 k-points, 5 steps) to 4 s (10 atoms, 324 k-points, 5 steps) on one H100 GPU, summing to 11 s.", "r²SCAN relaxation, 5 runs (10 atoms, spin-polarised): from 22 s (320 k-points, 11 steps) to 28 s (320 k-points, 13 steps) on 16 vCPUs, summing to 2.0 min.", "r²SCAN single point with band energies (5 atoms, 2,048 k-points, bands at 537 k-points, spin-polarised): 41 s on 4 vCPUs (Intel Xeon 6975P-C).", "Together these used 61 vCPU-minutes and 11 s of an H100."]}}